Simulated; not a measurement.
{"material": "amorphous Hf₈₃Lu₁₂Al₅ oxynitride with 50% N", "nominal_atomic_percent": {"Al": 1.97, "Hf": 32.78, "Lu": 4.74, "N": 30.25, "O": 30.25}, "how_its_cells_were_made": "The learned potential PET-MAD-S 1.6 cooled 6 melts of about 102 atoms (starting temperature 4400 to 4500 K) at 97 to 99 K/ps, with its pressure corrected to DFT's, to 45% of their starting temperature, and then to 300 K in a few ps. VASP, in r²SCAN+rVV10 without spin, then relaxed each glass's atoms and volume at 0 K. Springs kept the hot anions from pairing. So fast a quench leaves more disorder than a real glass has, and the composition may really crystallise or unmix.", "cell": "Number 4 of 6. One cell's values scatter about the glass's.", "atoms_in_the_cell": {"Al": 2, "Hf": 33, "Lu": 5, "N": 31, "O": 30}, "structure": {"method": "A learned potential's quench, last relaxed in r²SCAN+rVV10 by our DFT code.", "cubic_cell_side_angstrom": 11.044, "positions_angstrom": {"Al": [[4.56, 3.6, 6.78], [3.51, 7.67, 10.94]], "Hf": [[4.34, 10.19, 1.29], [6.76, 4.25, 2.0], [2.47, 5.43, 7.59], [3.82, 7.97, 3.48], [9.61, 8.9, 3.27], [1.19, 9.45, 1.28], [7.13, 6.39, 4.65], [5.88, 9.29, 9.4], [0.1, 0.42, 9.47], [8.25, 1.45, 9.28], [4.29, 4.99, 4.15], [3.69, 1.94, 2.55], [8.75, 9.2, 10.56], [0.82, 0.8, 3.43], [9.66, 3.53, 3.84], [9.96, 6.44, 0.91], [2.55, 2.08, 8.49], [7.61, 3.99, 7.17], [9.13, 0.86, 5.98], [2.87, 10.16, 8.91], [4.62, 8.13, 6.63], [6.42, 2.3, 4.49], [8.08, 4.32, 10.34], [5.36, 5.57, 9.64], [0.62, 7.74, 8.98], [0.58, 3.33, 0.96], [0.84, 6.27, 3.46], [0.32, 9.24, 6.1], [7.46, 7.26, 7.74], [10.37, 6.28, 6.28], [5.72, 0.82, 7.46], [1.46, 3.31, 5.49], [10.95, 3.92, 8.89]], "Lu": [[6.65, 9.84, 4.29], [3.32, 0.28, 5.42], [6.79, 7.58, 1.6], [5.57, 2.09, 10.49], [8.85, 1.0, 1.58]], "N": [[6.51, 2.58, 8.31], [9.38, 0.08, 10.55], [0.75, 2.34, 10.06], [0.04, 7.68, 4.86], [1.05, 9.75, 10.26], [1.37, 3.47, 7.49], [0.05, 4.75, 4.91], [4.04, 9.37, 10.46], [7.23, 5.42, 8.8], [3.16, 4.47, 5.82], [2.51, 10.95, 2.11], [7.86, 8.85, 8.83], [8.39, 5.89, 6.32], [1.59, 0.49, 7.97], [5.33, 9.0, 2.63], [0.44, 5.86, 8.04], [5.98, 4.06, 5.7], [0.19, 7.73, 2.13], [9.12, 3.29, 8.53], [4.02, 1.86, 6.88], [8.09, 5.63, 0.93], [4.59, 10.02, 7.63], [7.89, 7.92, 3.7], [5.46, 7.4, 8.4], [10.59, 2.23, 2.29], [7.9, 2.36, 0.01], [5.95, 4.18, 0.01], [7.04, 0.6, 5.87], [5.11, 3.35, 3.09], [2.38, 1.96, 4.17], [2.81, 6.12, 3.32]], "O": [[7.75, 2.49, 2.94], [2.97, 7.04, 6.7], [4.98, 6.83, 4.86], [10.73, 1.86, 4.95], [10.93, 4.97, 2.16], [5.05, 1.01, 1.23], [10.43, 4.74, 10.7], [1.34, 10.53, 4.92], [2.44, 3.08, 1.43], [4.08, 4.41, 8.44], [5.01, 0.78, 4.07], [5.03, 6.84, 0.14], [8.22, 4.91, 3.61], [10.13, 7.57, 10.26], [5.93, 5.89, 2.85], [3.8, 1.03, 9.66], [10.76, 10.45, 2.28], [9.71, 0.6, 7.85], [6.52, 0.25, 9.32], [2.92, 8.29, 1.5], [3.81, 9.24, 5.01], [9.72, 10.13, 5.22], [8.87, 8.25, 1.33], [1.66, 8.95, 7.68], [8.46, 2.84, 5.5], [6.79, 9.32, 0.2], [2.41, 6.88, 9.77], [6.66, 8.18, 6.05], [8.21, 10.58, 3.04], [10.26, 8.1, 7.43]]}}, "density": {"method": "The volume that VASP's r²SCAN+rVV10 gave after the learned potential's quench.", "known_error": "It was 4% from the measured density (root mean square) in 45 oxide glasses and dense films.", "g_per_cm3": 9.53}, "thermal_conductivity": {"method": "Calculated by the harmonic theory of Allen and Feldman, in r²SCAN+rVV10 without spin, by our plane-wave PAW DFT code. That relaxed the cell's atoms again at its volume, to 0.003 eV/Å, and found its force constants by perturbation theory, at 500 eV and Γ. They were interpolated to 4×4×4 wavevectors, with the long-ranged forces of the Born charges. A mode's diffusivity sums its couplings to the others by the heat flux, and we gave that sum's delta function a Gaussian's standard deviation of 1.1 meV, which is four spacings of the lower half of the modes. The modes have Bose–Einstein statistics, and the structure is frozen at every temperature. Anharmonicity, the long free paths of sound waves, any electrons' heat and a film's interfaces are left out.", "known_error": "It usually reads low, and it failed its check on films. For about 55 bulk oxide glasses at room temperature, it gave a median 0.8 of the measured value, and 0.65 to 1.1 for eight in ten. About a quarter of those were measured as diffusivities, which we multiplied by our own heat capacities. For 19 oxide and nitride films the median was 0.8 too, but that range was 0.5 to 1.6, and it predicted the changes between one laboratory's films no better than assuming none. In–Zn and In–Ga–Zn oxides read 0.45 to 0.75, and no oxide of Hf or Zr could be checked. Other temperatures are nearly unchecked, and the cold values can be much lower still, as Si₃N₄'s was at 100 K.", "at_300_k_w_per_m_k": 0.726, "along_x_y_and_z_at_300_k_w_per_m_k": [0.73, 0.725, 0.724], "by_temperature_w_per_m_k": {"100 K": 0.371, "150 K": 0.494, "200 K": 0.594, "250 K": 0.67, "300 K": 0.726, "400 K": 0.798, "500 K": 0.839, "600 K": 0.863}}, "dielectric_response": {"method": "Perturbation theory in r²SCAN+rVV10 by our DFT code, on a shifted 2×2×2 mesh, with the ions' part from the harmonic modes at Γ. One soft mode can dominate that part in a cell.", "known_error": "These weren't themselves checked against measurements. In 356 oxide cells both constants were a median 2% above those of a method in VASP, whose static constant erred by about 25% against measured oxides. That one was 1.6 to 1.8 times too high for five of nine films with much La or Zr, and only 0.4 to 0.6 of the four highest measured constants, those of Nb₂O₅, SrTa₂O₆, LaLuO₃ and a bismuth borate.", "electronic_dielectric_constant": 5.61, "static_dielectric_constant": 20.3, "mean_born_charges_e": {"Al": 2.77, "Hf": 4.68, "Lu": 3.77, "N": -3.24, "O": -2.61}}, "run_times": ["r²SCAN+rVV10 relaxation, perturbation theory with a field and Allen–Feldman sums in our DFT code (101 atoms): 1,039 s on 16 vCPUs (AMD EPYC)."]}